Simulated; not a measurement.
{"formula": "CuF2", "space_group": "P2_1/c", "property": "relaxed structure and ground state", "method": {"name": "LAK", "program": "VASP 6.6.1", "in_general": "The crystal is relaxed with density functional theory in VASP, a plane-wave PAW code, using LAK, a meta-GGA functional, with spin. DFT starts from a learned potential's guess (PET-MAD or PET-OMat) where that lies near the starting structure, and from the starting structure too where the guess goes far. A few collinear magnetic orders are tried wherever a moment survives, and the relaxation keeps the starting symmetry unless such an order lowers it. All this is at 0 K, for perfectly ordered crystals, without zero-point energy, spin–orbit coupling, a Hubbard U or long-range dispersion forces. VASP gives the energies, forces and stresses, and our own optimiser moves the atoms and the cell, with the stress corrected for the finite cutoff."}, "structure": {"cell": {"a": 3.357, "b": 4.566, "c": 5.348, "beta": 120.88}, "sites": [["Cu", "2a", 0, 0, 0], ["F", "4e", 0.2514, 0.1992, 0.7918]], "relaxed_in": "LAK", "starting_structure": "a measured one from the Crystallography Open Database", "before_relaxation": {"space_group": "P2_1/c", "cell": {"a": 3.309, "b": 4.569, "c": 5.362, "beta": 121.11}, "sites": [["Cu", "2a", 0, 0, 0], ["F", "4e", 0.2558, 0.2032, 0.7951]]}}, "values": {"volume_Å3_per_atom": 11.73, "density_g_per_cm3": 4.79, "formation_energy_eV_per_atom": -2.09, "band_gap_eV": 1.67, "least_direct_gap_eV": 1.84, "magnetic_order": "antiferromagnetic", "net_spin_moment_μB_per_formula_unit": 0.0, "largest_atomic_spin_moment_μB": 0.78}, "measured": ["Measured at an unlisted temperature: a = 3.309 Å, b = 4.569 Å, c = 5.362 Å and β = 121.11° (Fischer et al., Journal of Physics and Chemistry of Solids 35, 1683, 1974; COD 1533167). The relaxed volume is 1.4% larger. In the measured cell, the relaxed fractional coordinates put every atom within 0.03 Å of its measured place."], "notes_on_the_results": {"notes": ["Relaxed CuF₂: space group P2_1/c, 6 atoms in the primitive cell, 11.73 Å³ per atom, 4.79 g/cm³", "Neighbours: Cu has 6 F (2 at 1.92, 2 at 1.93 and 2 at 2.35 Å) [CuF₆ octahedron, uneven bonds, angles 77 to 103°]. F has 3 Cu (1 at 1.92, 1 at 1.93 and 1 at 2.35 Å, the nearest two 132° apart). The shortest Cu–Cu distance is 3.36 Å.", "The strongest bonds, judged by their lengths, form a three-dimensional network, which would be layers without the Cu–F bonds of 2.35 Å or more.", "Formation energy: −2.090 eV per atom, from fcc Cu (space group Fm-3m) and F₂ molecules.", "Magnetism: antiferromagnetic, with no net moment. Spins are opposed in all of the Cu–Cu pairs at 3.36 Å and in all at 3.52 Å. The spins form alternating (1 0 −2) layers, 2.5 Å apart. The moments within atomic spheres, whose radii are about 0.4 of each atom's shortest bond and so grow with it, are Cu ±0.78 μB.", "This is the lowest state found from 11 collinear starts. On the structure relaxed from parallel spins, rougher runs with fewer k-points give the states these energies in meV per Cu, by the share of Cu–Cu pairs that are opposed: this order (all at 3.37 Å, all at 3.50 Å and all at 4.65 Å), −29; all at 3.37 Å, half at 3.50 Å and all at 4.65 Å, −15.9; none at 3.37 Å, all at 3.50 Å and none at 4.65 Å, −15.1; all at 3.37 Å, half at 3.50 Å and none at 4.65 Å, −14.9; parallel, 0. With each relaxed and with the full k-points, this state lies 21 meV per Cu below parallel spins. The list leaves out further states, from −12.9 up.", "Band gap (LAK): 1.67 eV, indirect. The least direct gap is 1.84 eV. That is in the zone of the magnetic cell, which is twice as large as the crystal's primitive cell and folds its bands."]}, "run_times": {"this_calculation": ["VASP, LAK single point, 16 runs (light settings): from 28 s (6 atoms, 60 k-points) to 2.0 min (12 atoms, 36 k-points, spin-polarised) on 4 vCPUs (AMD EPYC), summing to 19 min.", "VASP, LAK single point, 2 runs (spin-polarised): 61 s (6 atoms, 280 k-points) and 4.5 min (12 atoms, 150 k-points) on 16 vCPUs (AMD EPYC).", "The learned potential PET-OMat, finite-difference Hessian to precondition DFT's relaxation, 7 runs: from 7 s (12 atoms) to 12 s (6 atoms) on 4 vCPUs (AMD EPYC), summing to 68 s.", "VASP, LAK relaxation, 8 runs (spin-polarised): from 3.2 min (6 atoms, 72 k-points, 5 steps) to 17 min (12 atoms, 150 k-points, 3 steps) on 16 vCPUs, summing to 62 min.", "VASP, LAK single point with band energies (12 atoms, 150 k-points, bands at 166 k-points, spin-polarised): 12 min on 16 vCPUs (AMD EPYC).", "Together these used 23 vCPU-hours."]}}